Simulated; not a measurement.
{"property": "capture of carriers at a defect's level", "host": "β-Ga₂O₃", "formula": "Ga2O3", "space_group": "C2/m", "defect": "Ti on a site of Ga next to Zn on a site of Ga", "symbol": "Ti_Ga–Zn_Ga", "level": "(0/-1)", "lies_on": "site 1 of Ga's 2 kinds (4 O at a mean 1.84 Å in the crystal) and site 2 of Ga's 2 kinds (6 O at a mean 2.00 Å in the crystal)", "method": "Every value is calculated by DFT, and not measured, in our plane-wave PAW DFT code. Each is under its method's name: the screened hybrid HSE06; DD-r²SCAN, which is r²SCAN with a share of 1/ε∞ = 0.265 of unscreened exact exchange; the middle-range hybrid HISS; or plain r²SCAN, whose gap is too narrow. The cell has 170 sites, on r²SCAN's lattice, with one mean-value k-point and smooth cutoffs centred on 510 eV (HSE06 and HISS) and 540 eV (DD-r²SCAN and r²SCAN). Each charge's start came from a search of many sites, shapes and spins in r²SCAN and HSE06, on an earlier build. HSE06 relaxed those starts. To find two states that a downhill path joins, one charge's structure is then given the other charge and relaxed. Each method relaxed both states at those spins, and followed each along the line through the minima, with closed shells kept unpolarised. Lower electronic states were searched for at both minima's structures, and not at the other points. The points take a looser SCF tolerance than the default, which moved a test's energy by under 0.2 meV. Where the carrier leaves its orbital on the defect, the difference of the two curves is extended as a straight line. Levels have Kumagai and Oba's correction (Phys. Rev. B 89, 195205), and count from that method's own band edges. The ions beyond the cell are added, as a second vibration that a point charge displaces, to the relaxation energies, Huang–Rhys factors, light, barriers and cross-sections. Cross-sections follow Alkauskas, Yan and Van de Walle (Phys. Rev. B 90, 075202), on each method's anharmonic curves. All take HSE06's electron–phonon coupling with the bands within 26 meV of the edge, uncorrected for the cell's charge, and a point charge's Sommerfeld factor at HSE06's harmonic mean mass. That analysis is by our own code. There is no spin–orbit coupling, dispersion term, vibrational entropy or narrowing of the gap by vibrations.", "lab_check": {"result": "This kind missed most of the marks that were set before it was compared with measurements. Only its levels passed. The figures are HSE06's, mostly for Si, Ge and GaN, and no gate oxide or silicon nitride was checked.", "levels": "Passed in HSE06 and DD-r²SCAN, and missed in the other two. 55 of 57 were found, and missed by 0.13 eV on average (10% of the gap), and by up to 0.67. DD-r²SCAN's missed by 0.13, HISS's by 0.18 and r²SCAN's by 0.28. Differences within a host missed by 0.14 eV, which is 90% of their mean size, though those over 0.2 eV had the right sign in 93% of pairs. The only three in oxides (Ga₂O₃ and ZnO) were all about 0.4 eV too shallow (34 to 71% of their depth). HSE06's gaps of GaN and AlN are 8% too narrow, and the other hybrids' 5 to 16% too wide. Oxides' gaps may be further off.", "relaxation_energies": "Missed. 20 were too large by 0.17 eV on average (53% of the measured mean), as an offset and not a factor, and the other hybrids' were larger still. In GaN about 0.07 eV of that comes from how the measured ones are defined. Changes within a host were good to 28%, and those over 0.1 eV had the right sign in 96% of pairs. Ten phonon energies were 37% too low, largely as they leave out the ions beyond the cell.", "light": "Missed. All 16 energies were too low, by 0.45 eV on average (17%; DD-r²SCAN's missed by 12% and HISS's by 11%) and by up to 1.3 in ZnO, though changes over 0.2 eV within a host all had the right sign. Ten widths in GaN were within 11% on average, but their order was unreliable.", "cross_sections": "Missed badly. 30 of 44 got a value. The 16 that release under three times their relaxation energy were off by a median factor of 10, and by up to 10⁵. The other 14 were off by a median factor of about 6,000, and by up to 10¹⁰ or more, nearly all too low, as were all 7 at attractive centres.", "barriers": "Missed. The cross-sections' own had a value for only 11, which missed by 0.02 eV on average, or as much as their size. Of the 16 classical barriers on the curves, 8 were under 0.1 eV, and the rest were 0.12 to 2.3 eV. So a high barrier or a small cross-section here doesn't show that the real capture is slow."}, "known_error": "A random sample, of 69 levels of 25 defects, was repeated in HSE06 in a cell about twice as large, at one k-point. In gaps over 2 eV the levels moved by 0.3% of the gap on average, the relaxation energies by 1.5% of their mean and the barriers by 5% of theirs. In narrower gaps those were 1.3%, 7% and 27%, the last mostly in a few cases. Cross-sections typically moved under twofold, but at worst by over 10⁵ (in Ge). By the later, fuller set of those repeats, about one in nine distances between the minima, and one in seven Huang–Rhys factors, moved by 10% or more. Searching 26 crossings in all coordinates changed their barriers by about 20% of their mean, and lowered 5 by over 0.1 eV. In a small cell, VASP's HSE06 repeated 172 sums of the two relaxation energies to 0.3% of their mean in the wider gaps, and to 0.5% in the narrower. In one more it ended in another electronic state, and was 55% higher. A barrier that rests on an extended curve is rough. Searching 61 defects again, with three times the random moves, found a lower state at 7 of their 183 stable charges (4%).", "definitions": "Q is the mass-weighted distance along the straight line from the higher charge's minimum (x = 0) to the lower's (x = 1). A charge's relaxation energy is its energy at the other's structure above its own minimum. Its phonon energy is from the cell's curvature along Q about that minimum, and its Huang–Rhys factor counts the phonons in its relaxation. A barrier on the curves is the least classical energy at which the two states meet, with the carrier at its band's edge. Tunnelling or a crossing off the line can make a real activation energy far lower, and a repulsive centre's field adds to it. Marcus's is (released − λ)²/4λ, for the mean relaxation energy λ, where the two are within twofold. A capture is inverted if it releases more than the final charge's relaxation energy. Light's energies are vertical ones, between the level and that band's edge. They're given where they lie in the gap and both charges keep the carrier on the defect, and don't show that it glows. A width is at half height, for a Gaussian. It takes one vibration along the line for all those in the cell, and so is narrower than they would give wherever soft and stiff ones both take part. A cross-section is for direct capture by many phonons alone, into one final structure, and is the coefficient over √(3kT/m), with the density-of-states mass. It leaves out capture through excited or hydrogen-like states, other vibrations, Auger capture and light, so a real one can be far larger. The carrier is taken to be in its band, though many oxides trap holes by themselves. A host's atom between the sites, with an empty site beside it, has sometimes just swung aside by about 1 Å, with its bonds whole. A small v is a vacancy.", "notes_with_values_in_HSE06_unless_they_name_another_method": ["In this host HSE06 traps a hole with no defect, about 0.24 eV from its band's edge. So a defect binds one only by as much as its level is deeper than that.", "Some of these results are doubtful; see the notes after them."], "band_gap_eV": {"HSE06": 4.21, "DD-r²SCAN": 5.54, "HISS": 5.39, "r²SCAN": 3.02}, "level_above_valence_band_eV": {"HSE06": 3.98, "DD-r²SCAN": 4.46, "HISS": 4.22, "r²SCAN": 3.42}, "distance_between_the_minima_u½Å": {"HSE06": 1.5, "DD-r²SCAN": 1.51, "HISS": 1.51, "r²SCAN": 1.44}, "longest_move_of_an_atom_Å": {"HSE06": 0.13, "DD-r²SCAN": 0.13, "HISS": 0.13, "r²SCAN": 0.11}, "part_of_each_relaxation_energy_from_ions_beyond_the_cell_eV": 0.3, "states": [{"charge": 0, "net_spin_μB": 0, "structure_in_HSE06": "One Zn lies on a 4-fold site of Ga, with 4 O at 1.90 to 1.99 Å. Those two atoms are 3.34 Å apart.", "relaxation_energy_eV": {"HSE06": 1.05, "DD-r²SCAN": 1.12, "HISS": 1.15, "r²SCAN": 0.9}, "phonon_energy_meV": {"HSE06": 55, "DD-r²SCAN": 57, "HISS": 59, "r²SCAN": 51}, "Huang_Rhys_factor": {"HSE06": 17.0, "DD-r²SCAN": 18.0, "HISS": 18.0, "r²SCAN": 16.0}}, {"charge": -1, "net_spin_μB": 1, "structure_in_HSE06": "One Zn lies on a 4-fold site of Ga, with 4 O at 1.91 to 1.95 Å. One Ti lies on a 6-fold site of Ga, with 6 O at 1.88 to 2.15 Å. Those two atoms are 3.33 Å apart.", "relaxation_is_a_rough_one_from_an_extended_curve_in": "r²SCAN", "relaxation_energy_eV": {"HSE06": 1.05, "DD-r²SCAN": 1.15, "HISS": 1.18, "r²SCAN": 0.78}, "phonon_energy_meV": {"HSE06": 52, "DD-r²SCAN": 54, "HISS": 55, "r²SCAN": 42}, "Huang_Rhys_factor": {"HSE06": 18.0, "DD-r²SCAN": 19.0, "HISS": 20.0, "r²SCAN": 15.0}}], "electron_capture": {"reaction": "Ti_Ga–Zn_Ga(0) + e⁻ → Ti_Ga–Zn_Ga(-1)", "centre": "neutral", "energy_released_eV": {"HSE06": 0.23, "DD-r²SCAN": 1.08, "HISS": 1.17, "r²SCAN": -0.4}, "barrier_rests_on_an_extended_curve_in": "r²SCAN", "barrier_on_the_curves_eV": {"DD-r²SCAN": 0.0, "HISS": 0.0}, "Marcus's_barrier_eV": {"HSE06": 0.16, "DD-r²SCAN": 0.0, "HISS": 0.0, "r²SCAN": 0.46}, "absorbed_light_that_frees_the_carrier_eV": {"HSE06": 1.28, "DD-r²SCAN": 2.2, "HISS": 2.33, "r²SCAN": 0.51}, "direct_multiphonon_cross_section_at_300_K_cm²": {"HSE06": 2.2e-18, "DD-r²SCAN": 8.1e-16, "HISS": 8.4e-16, "r²SCAN": 4.8e-24}, "its_range_among_the_hybrids_in_decades": 2.6, "in_HSE06": {"coupling_eV_per_u½Å": 0.019, "coupling_taken_at": "Ti_Ga–Zn_Ga(-1)", "Sommerfeld_factor_at_300_K": 1.0, "coefficient_at_300_K_cm³_per_s": 4.9e-11, "cross_section_cm²": {"150 K": 6.1e-19, "450 K": 5.9e-18}, "its_activation_energy_near_300_K_eV": 0.07}}, "hole_capture": {"reaction": "Ti_Ga–Zn_Ga(-1) + h⁺ → Ti_Ga–Zn_Ga(0)", "centre": "attractive", "energy_released_eV": {"HSE06": 3.98, "DD-r²SCAN": 4.46, "HISS": 4.22, "r²SCAN": 3.42}, "barrier_on_the_curves_eV": {"DD-r²SCAN": "over 2.5"}, "Marcus's_barrier_eV": {"HSE06": 2.03, "DD-r²SCAN": 2.45, "HISS": 1.98, "r²SCAN": 1.98}, "emitted_light_eV": {"HSE06": 2.93, "DD-r²SCAN": 3.35, "HISS": 3.06, "r²SCAN": 2.52}, "its_width_at_0_K_eV": {"HSE06": 0.58, "DD-r²SCAN": 0.6, "HISS": 0.62, "r²SCAN": 0.56}, "doubts_on_the_cross_section": "In HSE06 the capture releases over three times its relaxation energy, where one vibration gives far too little, and other routes usually take over. The coupling along the line is very weak, as it is where symmetry forbids it, so other vibrations, or a band just past the edge, may carry the capture. An attractive centre often captures much faster through its hydrogen-like states.", "direct_multiphonon_cross_section_at_300_K_cm²": {"HSE06": "under 1e-24", "DD-r²SCAN": "under 1e-24", "HISS": "under 1e-24", "r²SCAN": "under 1e-24"}, "in_HSE06": {"coupling_eV_per_u½Å": 0.001, "coupling_taken_at": "Ti_Ga–Zn_Ga(0)", "Sommerfeld_factor_at_300_K": 28.0}}, "agreement_between_methods": {"the_level_lies": {"in the gap's upper half": "HSE06, DD-r²SCAN and HISS", "outside the gap": "r²SCAN"}, "the_lower_barrier_on_the_curves_is": {"the electron's": "HSE06, DD-r²SCAN, HISS and r²SCAN"}, "the_electron's_capture_is": {"not inverted": "HSE06, DD-r²SCAN, HISS and r²SCAN"}, "the_hole's_capture_is": {"inverted": "HSE06, DD-r²SCAN, HISS and r²SCAN"}, "range_of_λ_among_the_hybrids_as_percent_of_its_mean": 10}, "atoms_in_HSE06": {"orbital_that_takes_the_carrier": "By Löwdin's projections at x = 0.5 and one k-point, which can make like atoms differ, it has 87% on Ti1 (mostly d), and 0% on the half of the atoms that is furthest from the defect.", "bonds_and_near_distances_that_change_most_Å_from_0_to_-1": ["O2–Ti1 1.880 → 2.022", "O4–Ti1 1.902 → 2.031", "Ga2–O2 2.036 → 1.936", "Ga1–O4 2.009 → 1.924", "Ga2–O8 2.139 → 2.075", "O8–Ti1 2.083 → 2.146"], "columns": "atom | place at x = 0, in Å from the defect's middle | move to x = 1, in Å | moments at x = 0 and 1, in μB | Bader charges likewise", "nearest_atoms": ["Zn1 | -1.45 -0.77 -0.28 | 0.02 0.01 0.00 | 0.00 0.00 | 1.35 1.35", "Ti1 | 1.45 0.77 0.28 | 0.00 0.01 0.05 | 0.00 0.88 | 2.44 2.08", "O1 | -0.34 0.85 0.03 | -0.05 0.00 -0.01 | 0.00 -0.01 | -1.25 -1.32", "O2 | 1.83 -0.70 -0.83 | 0.06 -0.11 -0.01 | 0.00 0.02 | -1.29 -1.35", "O3 | -1.87 -0.73 -2.13 | -0.02 -0.01 -0.01 | 0.00 0.00 | -1.33 -1.33", "O4 | 1.85 2.27 -0.82 | 0.04 0.10 -0.02 | 0.00 0.02 | -1.30 -1.35", "O5 | -0.34 -2.31 0.03 | -0.02 -0.02 0.01 | 0.00 0.00 | -1.33 -1.33", "O6 | -2.80 -0.74 1.11 | 0.00 -0.01 0.00 | 0.00 0.00 | -1.33 -1.33", "O7 | 3.39 0.78 1.01 | 0.03 0.00 0.04 | 0.00 0.00 | -1.35 -1.37", "O8 | 1.34 -0.70 1.75 | 0.01 -0.11 0.02 | 0.00 0.01 | -1.35 -1.36", "O9 | 1.34 2.29 1.75 | 0.01 0.09 0.02 | 0.00 0.01 | -1.35 -1.36", "Ga1 | 1.50 3.85 0.36 | 0.01 -0.01 -0.03 | 0.00 0.01 | 2.05 2.04"]}, "curves_in_HSE06": {"columns": "x | Q in u½Å | the cell's energy in eV above its own minimum, of Ti_Ga–Zn_Ga(0) | of Ti_Ga–Zn_Ga(-1). Brackets mark a point that the curve leaves out, as one charge's electrons are changing their state there or before it, and a dash one that wasn't obtained.", "points": ["-1.63 | -2.45 | 2.624 | –", "-1.23 | -1.85 | 1.419 | –", "-0.83 | -1.24 | 0.616 | –", "-0.42 | -0.63 | 0.152 | (1.076)", "0.00 | 0.00 | 0.000 | 0.755", "0.25 | 0.38 | 0.050 | 0.427", "0.50 | 0.75 | 0.197 | 0.188", "0.75 | 1.13 | 0.435 | 0.046", "1.00 | 1.50 | 0.758 | 0.000", "1.43 | 2.15 | 1.503 | 0.135", "1.92 | 2.88 | 2.602 | 0.591", "2.42 | 3.64 | 4.020 | 1.391", "2.96 | 4.45 | 5.819 | 2.591"]}, "host_crystal": {"primitive_cell_Å": ["0.0000 3.0398 0.0000", "-1.3888 0.0000 5.6410", "6.1283 -1.5199 0.0022"], "supercell_matrix": [[-2, -2, -1], [-4, 1, 0], [1, -1, -2]], "nearest_image_Å": 12.6, "means_over_directions_in_r²SCAN": {"optical_permittivity": 3.78, "static_permittivity": 11.0, "mean_longitudinal_optical_phonon_meV": 80}, "masses_of_one_band_and_valley_in_HSE06": {"electron": {"density_of_states": 0.27, "harmonic_mean": 0.27}, "hole": {"density_of_states": 3.7, "harmonic_mean": 3.6}}}, "notes_on_the_results": {"notes_with_values_in_HSE06_unless_they_name_another_method": ["This Ti_Ga–Zn_Ga(0) lies 0.09 eV above the lowest that was found at that charge, which lies on site 2 of Ga's 2 kinds (6 O at a mean 2.00 Å in the crystal) and site 2 of Ga's 2 kinds (6 O at a mean 2.00 Å in the crystal). The level between the two charges' lowest states, which needs a change of site, is at 4.07 eV from the valence band's edge.", "In r²SCAN the level lies outside the gap, so one of the two charges would give up its carrier to a band."]}, "run_times": ["HSE06 relaxation and search for lower electronic states in our DFT code, 4 runs (170 atoms): 25 to 52 s each on one H100.", "HSE06 in our DFT code: both charges' relaxations, the points of both curves, and the searches for lower electronic states (170 atoms): 206 s on one H100.", "HSE06 relaxation of the perfect supercell, and band edges in the primitive cell, in our DFT code (170 atoms): 19 s on one H200.", "HSE06 electron–phonon couplings with the band edges in our DFT code (170 atoms): 184 s on one H100.", "DD-r²SCAN in our DFT code: both charges' relaxations, the points of both curves, and the searches for lower electronic states (170 atoms): 273 s on one H100.", "DD-r²SCAN relaxation of the perfect supercell, and band edges in the primitive cell, in our DFT code (170 atoms): 17 s on one H200.", "HISS in our DFT code: both charges' relaxations, the points of both curves, and the searches for lower electronic states (170 atoms): 260 s on one H100.", "HISS relaxation of the perfect supercell, and band edges in the primitive cell, in our DFT code (170 atoms): 51 s on one H200.", "r²SCAN in our DFT code: both charges' relaxations, the points of both curves, and the searches for lower electronic states (170 atoms): 971 s on 32 vCPUs (AMD EPYC 9755).", "r²SCAN relaxation of the perfect supercell, and band edges in the primitive cell, in our DFT code (170 atoms): 20 s on 32 vCPUs (AMD EPYC)."]}